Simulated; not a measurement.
{"step": "SiF* → F* + Si*", "face": "Mo(111)", "about": "Part of a network of reactions for the thermal atomic layer deposition of Mo on itself. The slab was cut from the crystal at rev-vdW-DF2's lattice (a = 3.149 Å), and is 9.7 Å thick, with its lowest 50% of atoms held. In rev-vdW-DF2 its surface energy is 8% above that of the lowest face that was tried, (110). In rev-vdW-DF2's tests of this slab with Cl, CO and an adatom, a finer k-mesh than the energies' moved an energy of adsorption by up to 0.03 eV (1.5%), a wider cell (where the site was the same) by 0.010 eV (0.6%), and more held layers by 0.06 eV (3.7%), where the percentages are of those energies' mean size.", "method": "Plane-wave PAW DFT in our DFT code. rev-vdW-DF2 made the structures and vibrations, from starts that learned potentials proposed, and r²SCAN+rVV10, optB88-vdW and RPBE are single points on those structures. optB88-vdW is close kin to rev-vdW-DF2, so their agreement shows little, and RPBE has no dispersion, so it binds large fragments too weakly. A star marks what is adsorbed. Each fragment is alone in its cell on a clean face, where a film that grows is crowded and rough. Energies are electronic, with no zero-point energy unless they say so. The slab is Mo84, with its lowest 42 atoms held, in a cell of 1.20 nm² by 25 Å, with a dipole correction. Its k-mesh is 2×2 shifted for structures and 3×3 shifted for energies, which are extrapolated from a Gaussian smearing of 0.2 eV. Each energy had a search for lower electronic states. rev-vdW-DF2's also tested for a magnet, and the other methods have spin only where it found one. Wavenumbers are with the slab held still, so by the reduced mass the stretch of a bond to one of its atoms is too low, by up to about half where that atom is much the lighter. Reactants and products are each at their lowest found, and apart, from runs that aren't among those timed here. Atoms count as bonded within 1.22 times the sum of their covalent radii plus 0.1 Å, and hollows of different stacking aren't told apart.", "search": "The learned potential PET-MAD began 18 scans and 40 guesses with the bonds half made, and refined the lowest, which it also tried at 24 other places. Another learned potential climbed from 32 copies of the lowest tops. DFT tried 1 of the lowest paths, and a lower one may exist. Moves between sites and conformers are taken to be faster than the step. One calculator jumped between all these structures, which is the likely cause of any warning on its trajectory's energy.", "known_errors": ["Against 15 barriers of small molecules on Ru, Rh, Ir and NiAl, derived from measurements (three are those of functionals that match molecular beams, one of them RPBE), the mean absolute error was 0.41 eV (46% of the mean size) in rev-vdW-DF2, 0.50 (55%) in r²SCAN+rVV10, 0.35 (39%) in optB88-vdW and 0.16 (18%) in RPBE. On average rev-vdW-DF2 put the 7 from the gas 0.56 eV (77%) too low, the 5 splittings on the surface 0.29 eV (31%) too low and the 3 recombinations 0.28 eV (22%) too high. In rev-vdW-DF2, 29 differences between them of over 0.2 eV (0.87 on average) were 58% off, and 86% had the right sign. So rev-vdW-DF2 missed our pass mark (0.2 eV and 25%, with differences under 50% off and 85% right in sign). RPBE met it. Trends between faces are barely tested. No measured case had a halogen, a precursor or a large ligand, or was on Mo or a silicide.", "A random 162 steps were searched again on PET-MAD alone, about three times as hard and from another seed. In rev-vdW-DF2 its top was over 0.1 eV lower (about 14% of a typical barrier) in 24, and that much higher in 11. Only 10 of the lower ones were converged saddles that lead to the products, and those were at most 0.5 eV lower.", "As a test of the program alone, VASP made r²SCAN+rVV10 single points on the same structures for 1099 steps of smaller fragments without spin. Its barriers differed from our DFT code's by a mean 0.004 eV (0.6% of their mean size), and by at most 0.03."], "outcome": "The top is a saddle that was converged on DFT's forces, with a negative curvature along its mode. DFT relaxations from its two sides gave the structures before and after it. Those could stop at 0.05 eV/Å, so either may be a shelf and no true minimum.", "top_above_the_reactants_eV": {"rev-vdW-DF2": 0.12, "r²SCAN+rVV10": 0.16, "optB88-vdW": 0.12, "RPBE": 0.2, "range": "0.08 eV, 53% of their mean size (0.04 eV without RPBE)"}, "reaction_energy_eV": {"rev-vdW-DF2": -0.48, "r²SCAN+rVV10": -0.52, "optB88-vdW": -0.5, "RPBE": -0.52, "range": "0.04 eV, 8% of their mean size (0.04 eV without RPBE)", "signs": "agree"}, "rates": {"about": "By transition-state theory, at kT/h over the highest in free energy of the top and the two sides, with no tunnelling, diffusion or count of equivalent paths. Where two fragments meet, a constant is per site, and is to be multiplied by both coverages. The adsorbate's atoms vibrate harmonically on a rigid slab, with imaginary modes and those under 50 cm⁻¹ raised to that, which understates the entropy of what is loosely bound.", "°C": [200, 300, 400], "forward": {"rev-vdW-DF2_zero_point_change_to_the_top_eV": -0.02, "rev-vdW-DF2_prefactor_over_the_top_at_300_°C_per_s": "1.4e+12", "log10_rate_constant_per_s": {"rev-vdW-DF2": [11.0, 11.2, 11.3], "r²SCAN+rVV10": [10.6, 10.9, 11.1], "optB88-vdW": [11.0, 11.2, 11.4], "RPBE": [10.2, 10.5, 10.8], "range": [0.8, 0.7, 0.6], "range_without_RPBE": [0.4, 0.3, 0.3]}}, "backward": {"rev-vdW-DF2_zero_point_change_to_the_top_eV": -0.01, "rev-vdW-DF2_prefactor_over_the_top_at_300_°C_per_s": "2.3e+12", "log10_rate_constant_per_s": {"rev-vdW-DF2": [6.0, 7.2, 7.9], "r²SCAN+rVV10": [5.3, 6.5, 7.4], "optB88-vdW": [5.8, 7.0, 7.8], "RPBE": [4.9, 6.2, 7.1], "range": [1.1, 1.0, 0.8], "range_without_RPBE": [0.7, 0.7, 0.5]}}}, "in_rev-vdW-DF2": {"apart": {"SiF*": "Si to 7 Mo", "F*": "F to 1 Mo", "Si*": "Si to 7 Mo"}, "along_the_path": {"before": {"eV_against_the_top_on_the_structures_mesh": -0.08, "parting_F1–Si2_Å": 1.78, "bonded": "F to 1 Mo; Si to 7 Mo"}, "top": {"eV_against_the_top_on_the_structures_mesh": 0.0, "parting_F1–Si2_Å": 2.14, "bonded": "F to 1 Mo; Si to 7 Mo"}, "after": {"eV_against_the_top_on_the_structures_mesh": -0.48, "parting_F1–Si2_Å": 3.41, "bonded": "F to 1 Mo; Si to 7 Mo"}}, "at_the_top": {"bonds_to_the_slab_Å": {"F1–Mo(s)": [2.05], "Si2–Mo(s)": [2.52, 2.62, 2.62, 2.81, 2.93, 3.02, 3.02]}, "own_bonds_Å": {"F1–Si2": 2.14}, "bader_charge_e": -0.82, "bader_charges_e": {"F1": -0.75, "Si2": -0.07}, "work_function_eV": {"clean": 4.27, "with_it": 4.58}, "d_band_centre_of_the_bonded_atoms_when_clean_eV": -0.17, "largest_move_of_a_slab_atom_Å": 0.21, "wavenumbers_cm-1": "167i 105 162 208 274 414", "structure_Å": "F1 0.00 0.00 1.98; Si2 1.20 1.39 0.86; Mo(s) -0.58 -0.66 0.13; Mo(s) 1.13 1.29 -1.65; Mo(s) 2.83 3.25 -0.70; Mo(s) -1.36 1.78 -0.69; Mo(s) 1.95 -1.09 -0.69; Mo(s) 0.29 3.71 0.04; Mo(s) 3.63 0.83 0.04"}}, "run_times": ["a search for a fragment's poses with the learned potential PET-MAD (86 atoms): 444 s on 16 vCPUs (Intel Xeon).", "a search for a step's saddles with the learned potential PET-MAD (86 atoms): 1,051 s on 16 vCPUs (AMD EPYC).", "rev-vdW-DF2 search for a saddle and its ends in our DFT code, with the learned potential PET-MAD choosing the steps (86 atoms): 533 s on 16 vCPUs (AMD EPYC).", "rev-vdW-DF2 relaxation of a slab in our DFT code (84 atoms): 71 s on 16 vCPUs (Intel Xeon).", "rev-vdW-DF2 single point on a slab in our DFT code, with a search for lower electronic states, 3 runs (84 to 86 atoms): 55 to 929 s each on 16 vCPUs (AMD EPYC, Intel Xeon).", "r²SCAN+rVV10 single point on a slab in our DFT code, with a search for lower electronic states, 2 runs (84 to 86 atoms): 183 to 316 s each on 16 vCPUs (AMD EPYC, Intel Xeon).", "optB88-vdW single point on a slab in our DFT code, with a search for lower electronic states, 2 runs (84 to 86 atoms): 81 to 84 s each on 16 vCPUs (AMD EPYC, Intel Xeon).", "RPBE single point on a slab in our DFT code, with a search for lower electronic states, 2 runs (84 to 86 atoms): 168 to 191 s each on 16 vCPUs (Intel Xeon).", "searches for saddles and their ends with a learned potential, and not DFT (86 atoms): 19 s on one shared H100.", "rev-vdW-DF2 force constants of an adsorbate by finite differences in our DFT code (86 atoms): 275 s on 16 vCPUs (AMD EPYC)."]}